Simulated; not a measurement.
{"formula": "Nb6CrRu", "space_group": "I4/mmm", "property": "Bader charges", "method": {"name": "r²SCAN, with Bader's analysis of the density", "program": "our DFT code", "known_error": "In our tests on over 100 crystals, our DFT code's and VASP's mean charges of an element differed by 0.01 e in the median, and by about 0.3 e at most, in perchlorates, where our DFT code's match a calculation with all the electrons."}, "notes": ["Sites are numbered by element in the order of the structure's list, and are given only where an element's atoms differ by 0.05 e or more.", "A Bader charge is not an oxidation state: in a salt it's usually smaller, and in an alloy it also counts how the atoms share the space.", "Our own script averages the atoms' charges, and gives any maximum of the density on a bond between two like atoms of a non-metal or metalloid to those atoms.", "Electrons between the atoms, as in an electride, count as an atom's unless the density has a maximum there.", "The remaining notes are on the crystal's structure and ground state.", "r²SCAN puts the magnetic metals Cr, Fe and Co too low in energy beside many of their compounds, so one that has been made can seem unstable, most of all where that element is among its competing phases."], "structure": {"cell": {"a": 4.524, "c": 12.971}, "sites": [["Nb", "4e", 0, 0, 0.2473], ["Nb", "8g", 0, 0.5, 0.1195], ["Cr", "2a", 0, 0, 0], ["Ru", "2b", 0, 0, 0.5]], "relaxed_in": "r²SCAN", "starting_structure": "a calculated one from the Alexandria database"}, "values": {"mean_charges_e": {"Nb": 0.28, "Cr": -0.18, "Ru": -1.48}, "charges_of_unlike_sites_e": {"Nb1": 0.01, "Nb2": 0.41}, "mean_basin_volumes_Å3": {"Nb": 16.4, "Cr": 14.1, "Ru": 20.2}}, "ground_state": {"method": "r²SCAN", "program": "our DFT code", "energy_above_hull_meV_per_atom": 72, "magnetic_order": "none"}, "run_times": {"this_property": ["Our DFT code, r²SCAN single point with Bader charges (8 atoms, 800 k-points): 20 s on 4 vCPUs (AMD EPYC)."]}}